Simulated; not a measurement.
{"formula": "Ca2NiPoO6", "space_group": "P2_1/c", "property": "relaxed structure and formation energy", "method": {"name": "r²SCAN+U (U = 2.4 eV on Ni)", "program": "our DFT code", "known_error": "On oxides and halides with a U in our tests, it missed measured formation enthalpies by 0.03 eV per atom and volumes by 1% on average."}, "notes": ["DFT took every step of the relaxation. No distortion of lower symmetry was looked for, except any that an order of spins or orbitals brings, so the crystal may be unstable against one.", "The values with spin–orbit coupling rest on a further run, with no atom moved and the spins started along c. All the others leave it out. In our tests on six compounds, our DFT code and VASP differed by 0.01 eV per atom on average in the coupling's effect on the formation energy.", "The hull is built from a list of measured and predicted phases of these elements, in the same method. Most of those were relaxed by a learned potential and then loosely by DFT, which in a few left the potential's cell as it was.", "The energies of the metals with a U, and of O₂, F₂ and Cl₂, each have a shift that is fitted to measured formation enthalpies.", "The density takes Po's mass number as 209.", "A label such as O1 counts that element's sites, in the structure's order.", "Our list of phases has no other structure of this formula, so none was compared.", "Nearly all the compounds of Po from which the hull is built are copies of like elements' compounds, so a missing competing phase is likelier than usual.", "Polonium has no stable isotope, so this crystal is radioactive.", "Its gap is called direct or indirect in the zone of the magnetic cell, which is twice as large as the crystal's primitive cell and folds its bands.", "In our tests on oxides of divalent Mn or Ni, the gap in r²SCAN with a U was mostly too narrow, by up to 1.8 eV.", "r²SCAN+U can choose the wrong magnetic order, or give one to a crystal that really has none."], "values": {"formation_energy_eV_per_atom": -2.011, "energy_above_hull_meV_per_atom": 17, "band_gap_eV": 1.29, "gap_is_direct": true, "least_direct_gap_eV": 1.29, "density_g_per_cm3": 5.98, "volume_Å3_per_atom": 12.31, "magnetic_order": "antiferromagnetic", "kind_of_order_is_decided_in_this_method": true, "net_moment_μB_per_formula_unit": 0.0, "formation_energy_with_spin_orbit_eV_per_atom": -1.939, "band_gap_with_spin_orbit_eV": 1.31, "dimensions_of_bonding": 3, "is_polar": false, "nearest_neighbours_Å": {"Po–O": 2.05, "Ni–O": 2.07, "Ca–O": 2.33}, "neighbours": {"Ca": "8 O at 2.33 to 2.84 Å [1 more O at 3.29 Å]", "Ni": "6 O (2 at 2.07, 2 at 2.08 and 2 at 2.09 Å) [NiO₆ octahedron, angles 87 to 93°]", "Po": "6 O at 2.05 Å [PoO₆ octahedron]", "O1": "1 Po at 2.05 Å, 1 Ni at 2.07 Å (Po–O–Ni 147°) and 3 Ca (1 at 2.35, 1 at 2.60 and 1 at 2.74 Å)", "O2": "1 Po at 2.05 Å, 1 Ni at 2.09 Å (Po–O–Ni 146°) and 3 Ca (1 at 2.35, 1 at 2.57 and 1 at 2.84 Å)", "O3": "1 Po at 2.05 Å, 1 Ni at 2.08 Å (Po–O–Ni 145°) and 2 Ca at 2.33 and 2.39 Å"}, "shortest_distances_of_other_pairs_Å": {"Ca–Ni": 3.18, "Ca–Po": 3.21, "Ca–Ca": 3.83, "Ni–Po": 3.93}, "lowest_mixture_of_other_formulas": [{"formula": "Ca3PoO6", "space_group": "R-3", "share_of_atoms": 0.625, "formation_energy_eV_per_atom": -2.487, "structure_is_by_analogy": true}, {"formula": "Ni7O8", "space_group": "Fm-3m", "share_of_atoms": 0.214, "formation_energy_eV_per_atom": -1.166, "structure_is_from": "our own calculations"}, {"formula": "CaPo3O8", "space_group": "C2/c", "share_of_atoms": 0.15, "formation_energy_eV_per_atom": -1.49, "structure_is_by_analogy": true}, {"formula": "O2", "share_of_atoms": 0.011}], "energy_above_that_mixture_meV_per_atom": 17}, "structure": {"cell": {"a": 5.505, "b": 5.694, "c": 9.528, "beta": 124.44}, "sites": [["Ca", "4e", 0.2301, 0.0583, 0.7471], ["Ni", "2a", 0, 0, 0], ["Po", "2d", 0.5, 0, 0.5], ["O", "4e", 0.1472, 0.1987, 0.4482], ["O", "4e", 0.2472, 0.7046, 0.4426], ["O", "4e", 0.3571, 0.04, 0.2507]], "relaxed_in": "r²SCAN+U (U = 2.4 eV on Ni)", "before_relaxation": {"source": "a guess, made by putting other elements into another crystal's structure, with its cell estimated from like compounds, by learned potentials and a fit to DFT's volumes", "space_group": "P2_1/c", "cell": {"a": 5.498, "b": 5.65, "c": 9.521, "beta": 124.78}, "sites": [["Ca", "4e", 0.2359, 0.052, 0.7488], ["Ni", "2a", 0, 0, 0], ["Po", "2d", 0.5, 0, 0.5], ["O", "4e", 0.1682, 0.195, 0.4559], ["O", "4e", 0.2601, 0.7156, 0.4511], ["O", "4e", 0.3493, 0.029, 0.2587]]}}, "notes_on_the_results": {"notes": ["Through its 8 O, Ca shares faces with 1 Ni and 1 Po, edges with 4 Ca, 2 Ni and 2 Po, and corners with 6 Ca, 1 Ni and 1 Po. Through its 6 O, Ni shares faces with 2 Ca, edges with 4 Ca, and corners with 2 Ca and 6 Po. Through its 6 O, Po shares faces with 2 Ca, edges with 4 Ca, and corners with 2 Ca and 6 Ni.", "The formation energy is relative to fcc Ca, Ni's fitted energy, simple cubic Po and O₂'s fitted energy.", "The relaxed crystal is itself among the listed phases, one built by analogy with a form of Ca₂NiTeO₆.", "Occupations of the d shells' natural orbitals, out of 1 for each spin, with U = 2.4 eV on Ni: Ni, majority 1.00 × 3, 0.98 × 2 and minority 1.00, 0.99 × 2, 0.14 × 2."]}, "run_times": {"relaxation_and_ground_state": ["Our DFT code, r²SCAN+U single point, 6 runs (20 atoms): from 20 s (24 k-points, light settings) to 99 s (36 k-points, spin-polarised) on 4 vCPUs (Intel Xeon), summing to 4.8 min.", "Our DFT code, r²SCAN+U single point, 9 runs (spin-polarised): from 10 s (40 atoms, 12 k-points, light settings) to 2.5 min (40 atoms, 96 k-points) on 16 vCPUs, summing to 6.3 min.", "Our DFT code, r²SCAN+U relaxation, 4 runs: from 27 s (20 atoms, 72 k-points, 4 steps) to 2.2 min (40 atoms, 16 k-points, spin-polarised, 5 steps) on 16 vCPUs, summing to 4.8 min.", "Our DFT code, r²SCAN+U single point with band energies, 3 runs (40 atoms, spin-polarised): from 33 s (16 k-points, bands at 12 k-points) to 2.1 min (96 k-points, bands at 92 k-points) on 16 vCPUs (AMD EPYC), summing to 4.0 min.", "Our DFT code, r²SCAN+U+SOC single point with band energies (40 atoms, 16 k-points, bands at 12 k-points): 13 min on 16 vCPUs (Intel Xeon).", "Together these used 7.8 vCPU-hours."]}}